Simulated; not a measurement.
{"formula": "Au2MnAl", "space_group": "Fm-3m", "property": "optical response and colour of a metal", "method": {"name": "r²SCAN", "program": "dft", "known_error": "In our tests on 21 metals, its reflectance near 633 nm missed the measured one by 4 percentage points in the median, but by 19 to 28 in copper, TiN and AuAl₂, and in an earlier test by 38 in VN."}, "notes": ["The spectrum is that of independent particles, without local fields or spin–orbit coupling. The free electrons' damping isn't calculated, but taken as 0.1 eV. The transitions between bands are smeared by 0.1 eV, and their lifetimes, which would smooth peaks and dips, are left out.", "A reflectance is a flat surface's at normal incidence, and the colour is that of its mirror reflection in daylight. They and ε are means over polarisations. The film is free-standing and has that mean ε, and the sunlight is AM1.5G. The sphere is far smaller than the wavelength, and a value for a range is a mean over photon energy.", "r²SCAN puts the filled d bands of Au too high, so any transitions from them begin too low, in a true metal by some tenths of an eV. These are the figures of the magnetic order that is given, and can change much with that order. The plasma energy and colour can be far off if the moments are false.", "The lowest plasmon is taken as the first energy at which ε₁ rises through zero with an ε₂ under 2, or under 5 if that zero is sharp.", "The remaining notes are on the crystal's structure and ground state.", "r²SCAN can give a metal moments that are too large, or that the real one lacks, and can choose the wrong order."], "structure": {"cell": {"a": 6.366}, "sites": [["Au", "8c", 0.25, 0.25, 0.25], ["Mn", "4a", 0, 0, 0], ["Al", "4b", 0.5, 0.5, 0.5]], "relaxed_in": "r²SCAN", "starting_structure": "a calculated one from the Materials Project"}, "values": {"unscreened_plasma_energy_of_free_electrons_eV": 7.72, "lowest_plasmon_eV": null, "interband_onset_eV": null, "reflectance_percent": {"450 nm": 51, "550 nm": 52, "633 nm": 60, "650 nm": 64}, "permittivity_at_633_nm": {"ε1": -6.6, "ε2": 9.3}, "interband_ε2": {"0.5 eV": 22, "0.75 eV": 22, "1 eV": 22, "1.25 eV": 19, "1.5 eV": 8.7, "2 eV": 8.9, "3 eV": 11, "5 eV": 6.7}, "plasmonic_quality_−ε1/ε2_at_633_nm": 0.72, "colour_CIELAB": {"L*": 78, "a*": 5, "b*": 3, "C*": 6}, "sunlight_absorbed_by_an_opaque_piece_percent": 29, "daylight_through_a_10_nm_film_percent": 37, "absorption_of_a_small_sphere_in_water_um2_per_um3": {"400 to 700 nm": 23, "700 to 1350 nm": 3.3}, "mean_interband_ε2_from_800_to_2500_nm": 19}, "ground_state": {"method": "r²SCAN", "program": "dft", "energy_above_hull_meV_per_atom": 16, "magnetic_order": "ferromagnetic"}, "notes_on_the_results": {"notes": ["The DFT code found the electrons' ground state again for the spectrum, with its own PAW datasets, at the structure that an earlier build had relaxed. The spectrum's ε₁ includes, at each photon energy, the part from the empty bands above those that are summed, and from the atoms' cores where their datasets allow that.", "The mean ε₁ first rises through zero at 11.51 eV, but with an ε₂ of 2.1 that is too damped to count as a plasmon. With such a loss a zero counts only if its width is under a fifth of its energy, and this one's is 7.00 eV. The mean ε has no plasmon up to 23 eV.", "Up to 8 eV, the mean ε₂ of the transitions between bands has a local peak of 12 at 2.7 eV. It is already over 1 at 0.3 eV, the lowest energy that is looked at, so no onset is given.", "The absorption of a small sphere of it in water has no strong, clear peak between 0.5 and 5 eV, but rises to 69 μm² per μm³ by 5 eV. The sphere's plasmon needs ε₁ near −3.5 and a small ε₂."]}, "run_times": {"this_property": ["r²SCAN single point with independent-particle optics (4 atoms, 16×16×16 k-mesh, 26 empty bands, k·p interpolation between the k-points, spin-polarised): 2.6 min on 16 vCPUs (Intel Xeon)."]}}